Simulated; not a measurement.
{"material": "amorphous Ge₄₉Se₃₉S₁₂", "family": "selector and phase-change alloys", "design": {"base": "Ge", "second": "S", "second_percent": 12, "third": "Se", "third_percent": 39, "fourth": null, "fourth_percent": 0}, "nominal_atomic_percent": {"Ge": 49.0, "S": 12.0, "Se": 39.0}, "method": "One cell of this glass, which learned potentials quenched from the melt and DFT then relaxed. One cell's values scatter about the glass's. The melts were cooled under a load, which was chosen to bring six trial glasses near their measured densities. So fast a quench leaves more disorder than a real glass has, and the composition may really crystallise or unmix. VASP then calculated the cells in r²SCAN+rVV10 at one k-point, without spin. A cell counts as relaxed if no force is over 0.15 eV/Å. A learned potential proposes how the ions follow a strain or a field, and directions in which it slides are pinned. That can leave one cell's modulus a fifth too high. The moduli are Voigt's averages, an upper bound. Neighbours are counted within 0.4 Å of the sum of their covalent radii but not across four-membered rings, and their means are over the atoms. The mean bond length averages each kind of bond's median. The formation energy is from the elements' crystals and molecules, whose runs had their own cutoff and k-meshes, with no correction. The electrons' responses are plain r²SCAN's. The spectrum is of independent electrons on a finer mesh, with the empty bands raised by HSE06's shift. Tauc's line is fitted where α is 100,000 to 400,000 per cm. The index is at 1550 nm, from that spectrum alone. The index leaves out the defects' absorption, below the Tauc gap or under 0.25 eV in r²SCAN. A nearly gapless cell's index can be a fifth from the others'.", "check_against_measurements": {"summary": "Against measurements on chalcogenide films and glasses, this method's mean error, and its root-mean-square error in a change, were: density 3% low and 4% (32 cases, and 1 with no value); Young's modulus 14% low and 20% (32 cases); index 7% high and 11% (18 cases); dielectric constant κ 4% high and 24% (8 cases, and 2 with no value); Tauc gap 22% low and 29% (27 cases). Over amorphous materials of all sorts, they were 1% high and 2% for 50 bond lengths, and 1% high and 13% for 53 coordination numbers. Between like materials the Tauc gap did no better than predicting no change. There were too few cases to judge dielectric constant κ. No formation energy or thermal conductivity was compared.", "properties": {"density": {"bar": "met", "least_change_taken_as_resolved": "10%"}, "Young's modulus": {"bar": "missed, with an error in a change of 20%, against a bar of 13% and 44% for predicting no change", "least_change_taken_as_resolved": "22%"}, "refractive index": {"bar": "missed, with an error in a change of 11%, against a bar of 3.5% and 22% for predicting no change", "least_change_taken_as_resolved": "13%"}, "mean bond length": {"bar": "missed, with an error in a change of 2.7% among films, against a bar of 2% and 22% for predicting no change", "least_change_taken_as_resolved": "4%"}, "mean coordination number": {"bar": "missed, with an error in a change of 13% (15% among films), against a bar of 10% and 69% for predicting no change", "least_change_taken_as_resolved": "17%"}}, "failed": {"Tauc gap, between like materials": "an error in a change of 29%, against a bar of 9% and 24% for predicting no change"}}, "atoms_in_the_cell": {"Ge": 49, "S": 12, "Se": 39}, "density_g_per_cm3": 4.416, "youngs_modulus_gpa": 29.044, "mean_coordination": 2.96, "mean_bond_length_angstrom": 2.441, "formation_energy_ev_per_atom": -0.14, "static_dielectric_constant": 18.941, "refractive_index": 3.406, "tauc_gap_ev": 1.007, "bulk_modulus_gpa": 21.139, "shear_modulus_gpa": 11.425, "electronic_dielectric_constant": 10.738, "hse06_gap_between_levels_at_gamma_ev": 0.712, "failures": [], "structure_from_the_learned_potential": {"cubic_cell_side_angstrom": 13.834, "positions_angstrom": {"Ge": [[6.985, 5.114, 3.633], [2.096, 2.429, 9.615], [7.459, 0.819, 5.93], [3.723, 0.634, 3.266], [11.406, 3.894, 2.164], [8.575, 11.733, 8.34], [10.371, 8.508, 0.071], [7.816, 8.366, 3.736], [1.373, 12.359, 10.427], [11.715, 5.347, 8.65], [13.682, 5.834, 4.189], [6.294, 11.193, 5.669], [13.727, 3.83, 1.198], [13.802, 4.685, 6.403], [1.582, 2.925, 7.107], [10.323, 2.459, 3.93], [1.413, 1.85, 0.877], [8.28, 2.092, 2.467], [6.007, 9.065, 0.139], [12.365, 8.587, 8.714], [1.18, 11.346, 4.266], [1.77, 13.147, 7.152], [4.313, 9.242, 11.162], [11.43, 13.214, 11.636], [12.556, 9.782, 0.422], [0.801, 8.445, 11.868], [10.399, 13.422, 0.806], [3.935, 5.437, 8.659], [4.326, 1.113, 13.218], [5.546, 11.144, 9.961], [10.341, 2.18, 8.77], [7.182, 8.579, 7.479], [1.658, 6.947, 0.024], [1.266, 11.917, 1.75], [8.462, 11.738, 1.924], [10.202, 12.455, 4.264], [0.12, 8.251, 4.083], [6.969, 1.97, 9.947], [7.581, 10.967, 13.472], [4.855, 4.409, 6.46], [11.213, 5.972, 12.488], [5.249, 6.984, 11.3], [12.481, 11.357, 5.039], [4.592, 3.326, 11.789], [9.64, 2.394, 12.681], [12.291, 11.934, 7.495], [12.275, 0.481, 8.237], [6.201, 11.389, 3.084], [7.065, 3.214, 6.545]], "S": [[8.181, 6.533, 2.47], [12.103, 9.115, 4.997], [5.983, 6.34, 9.275], [8.39, 0.997, 0.481], [4.394, 3.145, 9.406], [8.417, 10.528, 6.224], [3.866, 9.479, 13.362], [8.403, 4.448, 5.234], [12.677, 7.795, 10.955], [2.862, 12.529, 5.354], [8.007, 3.583, 8.539], [7.457, 9.844, 9.5]], "Se": [[5.594, 9.009, 2.552], [11.524, 6.008, 3.276], [9.517, 10.149, 12.35], [11.33, 0.431, 2.966], [4.366, 12.399, 1.933], [4.988, 9.562, 6.707], [11.387, 3.863, 10.478], [11.866, 1.268, 13.316], [9.719, 0.133, 6.313], [3.378, 2.708, 5.571], [3.027, 0.133, 8.994], [9.444, 0.499, 10.389], [0.751, 11.227, 8.16], [6.791, 6.95, 13.122], [2.274, 8.785, 10.012], [11.542, 3.964, 6.705], [2.019, 9.219, 5.003], [5.96, 13.176, 7.029], [1.11, 0.462, 2.799], [6.571, 3.62, 1.868], [3.644, 2.599, 1.345], [0.168, 6.029, 8.368], [10.319, 7.21, 8.564], [9.52, 9.552, 2.287], [6.864, 0.495, 3.672], [0.169, 0.969, 6.436], [6.995, 3.589, 11.815], [13.479, 0.337, 10.334], [12.54, 11.687, 1.789], [6.447, 12.357, 11.932], [10.941, 10.829, 9.095], [1.425, 4.839, 2.736], [5.072, 6.012, 4.665], [0.536, 8.683, 1.663], [3.483, 5.476, 11.911], [0.161, 10.677, 12.519], [1.921, 0.547, 12.82], [9.973, 4.498, 0.356], [13.669, 5.241, 13.088]]}}, "structure_relaxed_by_dft": {"cubic_cell_side_angstrom": 13.822, "positions_angstrom": {"Ge": [[6.959, 5.1, 3.52], [2.078, 2.47, 9.621], [7.394, 0.878, 5.92], [3.708, 0.642, 3.3], [11.358, 3.867, 2.092], [8.557, 11.745, 8.347], [10.15, 8.567, 0.037], [7.832, 8.293, 3.803], [1.402, 12.35, 10.412], [11.687, 5.226, 8.623], [13.639, 5.806, 4.162], [6.22, 11.232, 5.753], [13.695, 3.777, 1.157], [0.017, 4.67, 6.39], [1.638, 2.904, 7.092], [10.243, 2.512, 3.927], [1.415, 1.813, 0.876], [8.27, 2.054, 2.413], [6.012, 9.159, 0.205], [12.375, 8.485, 8.676], [1.203, 11.317, 4.25], [1.833, 13.132, 7.15], [4.324, 9.361, 11.167], [11.442, 13.053, 11.42], [12.461, 9.737, 0.426], [0.798, 8.447, 11.846], [10.412, 13.291, 0.971], [3.917, 5.521, 8.698], [4.38, 1.169, 13.252], [5.526, 11.291, 10.002], [10.197, 2.032, 8.608], [7.166, 8.601, 7.541], [1.684, 6.936, 13.797], [1.244, 11.958, 1.729], [8.465, 11.711, 2.119], [10.276, 12.476, 4.255], [0.106, 8.212, 4.059], [6.935, 1.985, 9.868], [7.486, 11.151, 13.605], [4.843, 4.478, 6.452], [11.36, 5.676, 12.219], [5.313, 7.128, 11.303], [12.51, 11.325, 5.058], [4.611, 3.38, 11.788], [9.595, 2.23, 12.617], [12.314, 11.922, 7.486], [12.302, 0.493, 8.184], [6.151, 11.444, 3.203], [7.053, 3.288, 6.529]], "S": [[8.182, 6.537, 2.393], [12.086, 9.094, 4.987], [6.002, 6.425, 9.274], [8.382, 0.869, 0.474], [4.391, 3.197, 9.401], [8.349, 10.552, 6.183], [3.864, 9.538, 13.391], [8.38, 4.487, 5.149], [12.625, 7.858, 10.97], [2.917, 12.486, 5.337], [8.003, 3.645, 8.529], [7.442, 9.913, 9.554]], "Se": [[5.624, 9.037, 2.632], [11.474, 5.986, 3.244], [9.523, 10.531, 12.527], [11.368, 0.501, 3.006], [4.341, 12.374, 1.926], [4.943, 9.57, 6.811], [11.364, 3.676, 10.411], [11.82, 0.91, 13.306], [9.668, 0.162, 6.236], [3.477, 2.627, 5.608], [3.049, 0.172, 9.023], [9.335, 0.427, 10.333], [0.783, 11.199, 8.134], [6.841, 7.056, 13.146], [2.294, 8.76, 10.001], [11.583, 3.882, 6.638], [2.037, 9.16, 4.943], [5.948, 13.241, 7.099], [1.091, 0.458, 2.831], [6.617, 3.607, 1.719], [3.623, 2.636, 1.37], [0.174, 5.933, 8.446], [10.294, 7.088, 8.558], [9.527, 9.532, 2.375], [6.773, 0.547, 3.664], [0.209, 0.955, 6.408], [7.041, 3.559, 11.799], [13.495, 0.381, 10.287], [12.446, 11.635, 1.882], [6.355, 12.503, 12.012], [10.915, 10.728, 8.989], [1.395, 4.762, 2.747], [5.023, 5.979, 4.548], [0.472, 8.632, 1.643], [3.545, 5.586, 11.896], [0.161, 10.692, 12.578], [1.996, 0.414, 12.889], [10.016, 4.442, 0.189], [13.777, 5.127, 12.97]]}}, "run_times": ["melt and quench on a learned NEP in LAMMPS, and an anneal on PET-MAD-S 1.6, 6 runs (100 atoms): 925 to 1,633 s each on 4 vCPUs (AMD EPYC).", "r²SCAN+rVV10 relaxation in VASP, 6 runs (100 atoms): 623 to 1,367 s each on 16 vCPUs (AMD EPYC, Intel Xeon).", "r²SCAN response to a field in VASP, 4 runs (100 atoms): 2,146 to 3,378 s each on 16 vCPUs (AMD EPYC).", "r²SCAN+rVV10 force constants in VASP, 4 runs (100 atoms): 416 to 755 s each on 16 vCPUs (AMD EPYC, Intel Xeon).", "r²SCAN+rVV10 elastic constants in VASP, 6 runs (100 atoms): 882 to 4,423 s each on 16 vCPUs (AMD EPYC).", "HSE06 levels in VASP, 4 runs (100 atoms): 154 to 251 s each on 16 vCPUs (AMD EPYC).", "r²SCAN optical spectrum in VASP, 4 runs (100 atoms): 363 to 701 s each on 16 vCPUs (AMD EPYC, Intel Xeon)."]}